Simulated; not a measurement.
{"formula": "LaIr2Ge2", "space_group": "P4/nmm", "property": "surface energy and work function", "of": {"face": "(0 0 1)", "terminations": ["La, with Ir at 1.19 Å beneath it as cut", "Ge, with 2 Ir at 1.31 Å beneath it as cut"]}, "method": {"name": "r²SCAN on a slab", "program": "dft", "known_error": "In our r²SCAN tests, work functions were 0.2 eV too low on average and up to 0.7 (37 faces of 16 crystals), and five elements' mean surface energies within 21% of measurement; compounds' are untested."}, "notes": ["The surface stress is rough: in our test on one face of a metal, it went from 0.8 to 1.9 N/m with the mesh and the thickness.", "The cut breaks 21.7 La–Ge (3.30 Å), 21.7 La–Ir (3.37 Å) and 5.4 Ir–Ge (2.48 Å) bonds per nm², for the two new faces together.", "The slab's two sides differ, so its energy and stress are their means, and any pair of numbers is in the order of the terminations.", "The slab is bare and stoichiometric. A learned potential (PET-OMat) chose its cut and starting positions, from which r²SCAN relaxed it, with its middle held. A reconstruction may have been missed, and no other thickness was tried.", "The values leave out spin–orbit coupling."], "structure": {"origin_choice": 2, "cell": {"a": 4.293, "c": 10.15}, "sites": [["La", "2c", 0.25, 0.25, 0.2562], ["Ir", "2a", 0.75, 0.25, 0], ["Ir", "2c", 0.25, 0.25, 0.6266], ["Ge", "2b", 0.75, 0.25, 0.5], ["Ge", "2c", 0.25, 0.25, 0.8706]], "relaxed_in": "r²SCAN", "starting_structure": "a calculated one from the Materials Project", "slab": {"atoms": 20, "thickness_A": 20.3, "surface_cell": {"a": 4.29, "b": 4.29, "gamma": 90.0}}}, "values": {"mean_surface_energy_J_per_m2": 1.44, "work_function_eV": [1.89, 5.01], "mean_tensile_surface_stress_averaged_over_directions_N_per_m": 1.2, "outer_atoms_move_out_from_slab_middle_A": [{"La": -0.18}, {"Ge": -0.13}]}, "ground_state": {"method": "r²SCAN", "program": "dft", "energy_above_hull_meV_per_atom": 0, "magnetic_order": "none"}, "notes_on_the_results": {"notes": ["Another cut of this face gives 1.56 J/m², as the mean of its two sides."]}, "run_times": {"this_property": ["The learned potential PET-OMat, first guess at the structure, which DFT may not use (10 atoms): 7 s on 4 vCPUs (Intel Xeon).", "The learned potential PET-OMat, screening and relaxations of candidate slabs, 4 runs (at most 112 atoms): from 38 s (1 face) to 3.8 min (13 faces) on 16 vCPUs, summing to 6.2 min.", "r²SCAN relaxation in a fixed cell, 6 runs (cell with vacuum): from 26 s (20 atoms, 81 k-points, 6 steps) to 2.8 min (60 atoms, 20 k-points, 6 steps) on 16 vCPUs (AMD EPYC), summing to 7.4 min.", "r²SCAN single point, 11 runs: from 10 s (10 atoms, 1,183 k-points) to 2.8 min (60 atoms, 35 k-points, cell with vacuum) on 16 vCPUs (AMD EPYC), summing to 8.0 min.", "Together these used 5.8 vCPU-hours.", "These runs were for 6 cuts of its faces together."]}}